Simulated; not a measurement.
{"title": "A matched pair for the selective deposition of Mo: MoF₆, with no inhibitor, on H-covered Co and on Si₃N₄", "precursor": "MoF₆ [molybdenum hexafluoride]", "co-reactant": "H₂ [hydrogen]", "series": ["Selective deposition: MoF₆ [molybdenum hexafluoride], with no inhibitor, on two surfaces. The first is each member in turn, and the second is amorphous Si₃N₄ with 4.3 NH₂ and 4.3 NH per nm²"], "method": "Plane-wave PAW DFT, on periodic slabs. Learned potentials quenched any glass and proposed the poses and paths, and r²SCAN+rVV10 refined the lowest, so it gives the structures, bond lengths and charges. The other functionals' energies are single points on those structures, with hybrids only where the slab has a gap. A lower pose or path may exist, and only a few sorts of first reaction were searched.", "known_errors": "Such calculations failed our test of whether they predict a measured selectivity. A kinetic rule, which we fixed beforehand, turned their energies into a call of growth on one surface, on the other, or with no selectivity. It was right for 22 of 50 published cases (44%), where always saying “no selectivity” is right for 25. Of the 25 selective cases it got 6 and had 3 backwards, and it called 9 of the other 25 selective. Where all the functionals agreed it was right for 19 of 38. On 24 further cases it got 11, as does that same guess. This tests the slabs, the energies and that rule together, and says nothing of any one energy's accuracy. The simpler comparisons of rates that are given here weren't tested themselves, and neither they nor the methods' agreement should be read as a forecast of whether or where a film grows. Each surface is one small, ideal patch, which is taken to stay as it is. A rate is that of the most reactive site that was found, however scarce, so a face with few such sites can seem as reactive as one with many. Steps, grain boundaries, dirt, later reactions, the precursor's decomposition in the gas and the growth of nuclei are left out, so a ratio of first steps' rates isn't a film's selectivity. This method's transition states missed our check against measurements: r²SCAN+rVV10 put 18 of 19, mostly of small molecules on silicon and metals, lower against the gas than experiments do, and was off by 0.38 eV on average (76% of their mean size, or 3.7 decades in a rate at 250 °C), and rev-vdW-DF2 by 0.30 eV (59%). A second check judged r²SCAN+rVV10's mean errors by pass marks that we fixed beforehand. Its measurements are mostly of small molecules, and its desorptions mostly of weakly bound ones, near 200 K. The 55 free-energy barriers to desorption from metals were 22% off, mostly too high, which passes, but is no better than guessing one value for all (rev-vdW-DF2 was 30% off, mostly too low, and misses). Without Au and Ag r²SCAN+rVV10's error is 32%, which would miss. The 31 on bare oxides and graphite were 18% off, which passes (rev-vdW-DF2 was 29% off, and misses). The 20 prefactors of desorption were 1.5 decades off, mostly too high, which only just passes, but is no better than guessing one value for all. The 16 free-energy barriers to a first reaction on metals were 26% off, mostly too low, which misses (rev-vdW-DF2 was 26% off, mostly too low, and misses). The 14 free-energy barriers to a layer's decomposition on metals were 51% off, mostly too high, which misses, and is no better than guessing one value for all (rev-vdW-DF2 was 50% off, and misses). The worst was four times too high, in a perfect layer that left its fragments no free site, and 3 more layers gave no value. The 10 chances that a precursor reacts at a collision were 4.2 decades off, too high in 8, which misses, and is no better than guessing one value for all (rev-vdW-DF2 was 4.0 decades off, too high in 8, and misses). About half of those references are our estimates from the dose that saturates a face, whereas the calculation is for its best site. The 12 chances that H₂ or CH₄ reacts at a collision with a metal were 1.6 decades off, too high in 12, which passes (rev-vdW-DF2 was 1.0 decades off, too high in 10, and passes). The 43 full layers' densities were 27% off, which misses. On metals the outcome was right for 42 of 43 molecules that react on heating, and 18 of 27 that leave whole, which misses. Another 5 of its slowest cases hadn't ended. No rate was checked for a precursor of Mo, Ru or Hf, on a native oxide, or for any precursor on a layer. The Si₃N₄ slab isn't in its lowest form. The values here count from the slab as it was prepared, unless they say otherwise.", "definitions": "Energies are electronic ones, in eV, with no zero-point term. A binding energy, a top and a reaction energy count from the surface and the molecule apart, and are negative where they lie lower. A reaction's top is its highest saddle, or what stands in for one, and its products may lie higher still. Its barrier is that top above the whole molecule's bound state, as it's given. No barrier was searched between that state and the gas or a path's start, so the desorption barrier is taken as the binding's size. A reaction's values are those of the site where its path was followed, and its product may lie lower at another. A table of the fastest reaction's rates takes each method's own fastest at each temperature. A star marks what is bound to the surface, and ·H a molecule or ligand that has taken up a hydrogen.", "rates": {"about": "Rates are by transition-state theory, from each named method's energies on r²SCAN+rVV10's structures, with a value for each temperature. The spread is the range of the methods' logarithms. rev-vdW-DF2 and optB88-vdW are close kin, so their agreement shows little. Gases are ideal, with their translation, rigid rotation, symmetry number and spin. Calculated vibrations are r²SCAN+rVV10's harmonic ones, of the whole molecule and of the surface's light atoms that it engages. A small imaginary one counts as real, and any under 50 cm⁻¹ is raised to that. Estimated vibrations come from a rule of ours, which turns a gas's rigid motions into soft vibrations and is fitted to calculated ones, so their prefactors are only typical ones. On 919 calculated states, most of them outside that fit, it misses the free energy's thermal part by 12% on average (about 13-fold in a rate at 280 °C), and by far more with bulky ligands, so it's shifted to match a like calculated state where there is one. Every site is taken to cover 0.2 nm², to match the calculated one, to ignore its neighbours and to trap each molecule that strikes it while it's empty. Desorption follows from that by detailed balance. “At once” marks a constant over kT/h, about 10¹³ s⁻¹, where this theory fails and no spread is given. A reaction's rate is how fast an unreacted site is converted for good, if that were its only reaction. A product can fall back until its by-product leaves, or until a further step uses it up, which is assumed to take a second. Only the time that a site spends unreacted is counted, so a rate can exceed that step's. An H atom that splits off an arriving molecule on a metal is assumed not to return. The rate includes the wait for a molecule, so it can't exceed the collisions, and methods that all reach that limit may still differ on the barrier. Tunnelling, other conformers and a weakly bound molecule's free gliding are left out, so the spread isn't the whole error. These are single steps on an ideal face, and not rates of growth.", "celsius": [250, 400, 550], "pressures_Pa": {"precursor": 10, "co-reactant": 100}}, "surfaces": {"H-covered Co": {"is": "Co(0001), with a full layer of H in fcc hollows", "work_function_eV": {"r²SCAN+rVV10": 4.83}}, "Si₃N₄": {"is": "amorphous Si₃N₄ with 4.3 NH₂ and 4.3 NH per nm²", "note": "This is one patch of 1.2 nm² of one glass, whose sites differ from each other and from other patches'. Its top has tetrahedra that share an edge, which may be unusually reactive.", "slab's_band_edges_from_the_vacuum_eV": {"r²SCAN+rVV10": {"highest_filled": -4.53, "lowest_empty": -0.76}, "HSE06-D3(BJ)": {"highest_filled": -5.15, "lowest_empty": -0.75}}}}, "precursor_on_the_clean_surfaces": {"H-covered Co": {"cell": "0.84 nm², 80 atoms before the gas, 3×3 k-points and 570 eV", "doubts": ["A ligand's leaving with one of the face's H wasn't among the sorts that were searched, and its top might be lower.", "Some of these results are doubtful; see the notes after them."], "whole_molecule": {"held_by": "its charge, as an ion, with no bond or hydrogen bond, going by distances", "shortest_distances_Å": {"its F to the face's Co": 3.11}, "bader_charge_of_the_bound_molecule_e": -0.41, "binding_energy_eV": {"r²SCAN+rVV10": -0.63, "rev-vdW-DF2": -0.49, "optB88-vdW": -0.63, "spread": "0.14 eV (22%)"}, "vibrations": "calculated", "desorption": {"log10_prefactor_per_second_at_400_C": 14.0, "log10_rate_constant_per_second": {"r²SCAN+rVV10": [9.1, 10.2, 10.9], "rev-vdW-DF2": [10.5, 11.3, 11.8], "optB88-vdW": [9.1, 10.2, 10.9], "spread": [1.4, 1.1, 0.9]}}}, "reactions": "None was found, of the sorts that are searched.", "notes_on_the_results": {"doubts": ["The bound molecule is an ion, with a Bader charge of -0.4 e and no bond to the face. Its periodic images repel it, so a lone one would bind more strongly."]}}, "Si₃N₄": {"cell": "1.16 nm², 105 atoms before the gas, 1×1 k-points and 570 eV", "whole_molecule": {"held_by": "1 bond between its Mo and the face's N and 4 hydrogen bonds between its F and the face's H", "shortest_distances_Å": {"its Mo to the face's N": 2.32, "its F to the face's H": 2.12}, "bader_charge_of_the_bound_molecule_e": -0.38, "binding_energy_eV": {"r²SCAN+rVV10": -1.23, "rev-vdW-DF2": -0.95, "optB88-vdW": -1.14, "HSE06-D3(BJ)": -1.15, "spread": "0.28 eV (23%)"}, "vibrations": "calculated", "desorption": {"log10_prefactor_per_second_at_400_C": 17.3, "log10_rate_constant_per_second": {"r²SCAN+rVV10": [7.0, 9.3, 10.8], "rev-vdW-DF2": [9.7, 11.4, 12.5], "optB88-vdW": [7.9, 10.0, 11.3], "HSE06-D3(BJ)": [7.8, 9.9, 11.3], "spread": [2.7, 2.1, 1.7]}}}, "fastest_reaction_by_r²SCAN+rVV10_at_400_C": {"equation": "N–H* + MoF₆ → N–MoF₅* + HF", "doubts": ["Some of these results are doubtful; see the notes after them."], "sort": "exchange of its F with the face's N–H", "lengths_at_its_top_Å": {"N–H, parting": 1.43, "Mo–F, parting": 1.9, "Mo–N, forming": 2.2}, "barrier_eV": {"r²SCAN+rVV10": 0.59, "rev-vdW-DF2": 0.58, "optB88-vdW": 0.62, "HSE06-D3(BJ)": 0.6, "spread": "0.04 eV (7%)"}, "reaction_energy_with_the_by_product_in_the_gas_eV": {"r²SCAN+rVV10": -0.37, "rev-vdW-DF2": -0.33, "optB88-vdW": -0.47, "HSE06-D3(BJ)": -0.64, "spread": "0.31 eV (84%)"}, "desorption_barrier_of_the_by_product_eV": {"r²SCAN+rVV10": 0.44, "rev-vdW-DF2": 0.39, "optB88-vdW": 0.44, "HSE06-D3(BJ)": 0.35, "spread": "0.09 eV (20%)"}, "vibrations": "calculated", "log10_prefactor_per_second_at_400_C": 12.1, "notes_on_the_results": {"doubts": ["Another proposed path, which might be lower, came to nothing in DFT."]}}, "other_reactions": [{"equation": "MoF₆ → MoF₅* + F*, opening one of the face's Si–N bonds", "r²SCAN+rVV10": {"reaction_energy_eV": -1.85}, "notes_on_the_results": {"doubts": ["At 400 °C its product mostly falls back."]}}]}}, "co_reactant_on_the_clean_surface": {"H-covered Co": {"cell": "0.84 nm², 80 atoms before the gas, 3×3 k-points and 510 eV", "whole_molecule": {"held_by": "no bond or hydrogen bond, going by distances", "shortest_distances_Å": {"its H to the face's Co": 3.31}, "bader_charge_of_the_bound_molecule_e": -0.01, "binding_energy_eV": {"r²SCAN+rVV10": -0.04, "rev-vdW-DF2": -0.05, "optB88-vdW": -0.06, "spread": "0.02 eV"}, "vibrations": "calculated", "desorption": {"log10_prefactor_per_second_at_400_C": 11.1, "log10_rate_constant_per_second": {"r²SCAN+rVV10": [11.7, 11.6, 11.5], "rev-vdW-DF2": [11.7, 11.6, 11.5], "optB88-vdW": [11.5, 11.5, 11.4], "spread": [0.2, 0.1, 0.1]}}}, "fastest_reaction_by_r²SCAN+rVV10_at_400_C": {"equation": "H₂ → H* + H*", "doubts": ["Some of these results are doubtful; see the notes after them."], "sort": "scission of its H–H bond", "lengths_at_its_top_Å": {"H–H, parting": 1.48}, "bader_charge_of_the_gas's_atoms_at_its_end_e": -0.21, "barrier_eV": {"r²SCAN+rVV10": 1.22, "rev-vdW-DF2": 1.39, "optB88-vdW": 1.5, "spread": "0.28 eV (23%)"}, "top_eV": {"r²SCAN+rVV10": 1.17, "rev-vdW-DF2": 1.34, "optB88-vdW": 1.44, "spread": "0.27 eV (23%)"}, "reaction_energy_eV": {"r²SCAN+rVV10": 1.11, "rev-vdW-DF2": 1.27, "optB88-vdW": 1.37, "spread": "0.26 eV (23%)"}, "vibrations": "calculated", "log10_prefactor_per_second_at_400_C": 9.0, "notes_on_the_results": {"doubts": ["By r²SCAN+rVV10 at 400 °C its H could return within a second, so its rate holds only if that H is carried off."]}}, "log10_rate_of_the_fastest_reaction_per_site_per_second": {"r²SCAN+rVV10": [-7.9, -5.3, -3.7], "rev-vdW-DF2": [-9.5, -6.6, -4.7], "optB88-vdW": [-10.4, -7.3, -5.3], "spread": [2.5, 2.0, 1.6]}}}, "co_reactant_on_what_the_precursor_leaves_at_250_C": {"Si₃N₄": {"the_fragment": "It's the product of N–H* + MoF₆ → N–MoF₅* + HF. The fragment is taken as given. By r²SCAN+rVV10 at 250 °C and 10 Pa it forms at 10^4.0 s⁻¹ for each site. That first reaction has doubts of its own. An atom that is called the face's may be the fragment's.", "cell": "1.16 nm², 110 atoms before the gas, 1×1 k-points and 570 eV", "whole_molecule": {"held_by": "no bond or hydrogen bond, going by distances", "shortest_distances_Å": {"its H to the face's Si": 3.14}, "bader_charge_of_the_bound_molecule_e": 0.0, "binding_energy_eV": {"r²SCAN+rVV10": -0.08, "rev-vdW-DF2": -0.09, "optB88-vdW": -0.11, "HSE06-D3(BJ)": -0.1, "spread": "0.03 eV"}, "vibrations": "calculated", "desorption": {"log10_prefactor_per_second_at_400_C": 12.4, "log10_rate_constant_per_second": {"r²SCAN+rVV10": [12.7, 12.6, 12.6], "rev-vdW-DF2": [12.6, 12.6, 12.5], "optB88-vdW": [12.4, 12.4, 12.4], "HSE06-D3(BJ)": [12.5, 12.5, 12.4], "spread": [0.3, 0.2, 0.2]}}}, "fastest_reaction_by_r²SCAN+rVV10_at_400_C": {"equation": "MoF₅* + H₂ → MoHF₄* + HF", "doubts": ["Some of these results are doubtful; see the notes after them."], "sort": "transfer of its hydrogen to the fragment's F", "lengths_at_its_top_Å": {"H–H, parting": 2.05, "Mo–F, parting": 3.18, "Mo–H, forming": 1.65}, "barrier_eV": {"r²SCAN+rVV10": 0.89, "rev-vdW-DF2": 0.95, "optB88-vdW": 1.01, "HSE06-D3(BJ)": 0.98, "spread": "0.12 eV (13%)"}, "top_eV": {"r²SCAN+rVV10": 0.81, "rev-vdW-DF2": 0.86, "optB88-vdW": 0.9, "HSE06-D3(BJ)": 0.88, "spread": "0.09 eV (11%)"}, "reaction_energy_with_the_by_product_in_the_gas_eV": {"r²SCAN+rVV10": 1.25, "rev-vdW-DF2": 1.23, "optB88-vdW": 1.31, "HSE06-D3(BJ)": 0.86, "spread": "0.45 eV (36%)"}, "the_same_with_the_product_settled_to_a_lower_form_which_the_rates_do_not_use_eV": {"r²SCAN+rVV10": 1.02, "rev-vdW-DF2": 0.99, "optB88-vdW": 1.09, "HSE06-D3(BJ)": 0.54, "spread": "0.55 eV (54%)"}, "desorption_barrier_of_the_by_product_eV": {"r²SCAN+rVV10": 0.64, "rev-vdW-DF2": 0.59, "optB88-vdW": 0.63, "HSE06-D3(BJ)": 0.6, "spread": "0.05 eV (8%)"}, "vibrations": "calculated", "log10_prefactor_per_second_at_400_C": 9.0, "notes_on_the_results": {"doubts": ["Its saddle is very loose, or another motion's."]}}, "log10_rate_of_the_fastest_reaction_per_site_per_second": {"r²SCAN+rVV10": [-6.8, -4.6, -3.3], "rev-vdW-DF2": [-7.2, -5.0, -3.6], "optB88-vdW": [-7.6, -5.2, -3.8], "HSE06-D3(BJ)": [-7.3, -5.1, -3.7], "spread": [0.8, 0.6, 0.5]}}}, "comparison": {"about": "These are calculated steps on ideal slabs, and no forecast of whether or where a film grows, even where the methods agree. A rule that we built on such steps called 22 of 50 published cases of selective deposition rightly (44%), where always saying “no selectivity” gets 25. What follows comes from the same states as the rates above. The precursor's uptake is how often an empty site gains it for at least a second. Where the bound molecule stays that long, every collision is assumed to count, less any that a calculated saddle before that state turns back. Otherwise it's the collisions times the chance of its likeliest reaction that leaves its central atom there. It has a range where a product can fall back or carry that atom off, or where the whole molecule, if it ignored its neighbours, would fill most sites but leaves within a second, as the further step that uses that state up takes a second or no time. Where r²SCAN+rVV10 has a by-product leave within that second, its calculated exit is the further step, and gives no range.", "at_400_C": "By r²SCAN+rVV10, on H-covered Co the precursor soon desorbs, and has no reaction, as far as our few DFT runs show, that leaves its central atom there. On H-covered Co every H is taken to stay, but some may leave as H₂ at this temperature, and the uptake at the freed atoms, which is left out, could be far faster and so overturn any lead of the other face's. On Si₃N₄ the precursor is taken up by reacting (N–H* + MoF₆ → N–MoF₅* + HF), at about 10^3 s⁻¹."}, "run_times": {"about": "Measured hours of all the calculations that this pair draws on, most of which other records share. A card is a GPU.", "programs": ["dft", "dft", "PET-MAD-S 1.6.0", "PET-OMat-S 1.0.0", "simple-dftd3 1.7"], "r²SCAN+rVV10": {"core_hours": 628.85}, "rev-vdW-DF2": {"core_hours": 25.62}, "optB88-vdW": {"core_hours": 19.31}, "HSE06-D3(BJ)": {"core_hours": 2.89, "card_hours": 0.09}, "searches, and other runs": {"core_hours": 167.06, "card_hours": 0.1}}}